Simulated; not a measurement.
{"material": "Cu(111) on LaGaO₃(120) (orthorhombic perovskite structure)", "family": "metal films on oxides and halides", "design": {"metal": "Cu(111)", "substrate": "LaGaO3(120)"}, "interface": "Cu(111) on LaGaO₃(120) (orthorhombic perovskite structure)", "metal_structure": "fcc", "model": "A clean film on a clean face, at 0 K. It is strained to a common cell with at least six of its atoms to a layer, and never to a smaller one or a multiple of that, even where the two lattices match, so it usually meets the face at many different sites. The work of adhesion is the work to part them, or twice the metal's surface energy if that is less. The contact angle follows from it by the Young–Dupré equation.", "method": "r²SCAN+rVV10 with PAW at 450 eV, in the DFT code. The learned potential PET-MAD searched for the face's reconstruction and the film's placing, and DFT relaxed the lowest that it found, with the ceramic's lower half held and the film's outer layers rigid. There is no dipole correction. Each material's crystal and surface energy, and an insulator's band edges, were calculated once beforehand, and aren't among this design's timed runs.", "check_against_measurements": {"summary": "The work of adhesion was compared with published wetting, mostly read at second hand (Harding 1970, Ogino 1973, Li 1992, Gladkikh 2015, and others). Nearly all is of liquid drops, whose works were divided by 0.78, the median ratio of the liquids' measured tensions to the calculated surface energies. On 46 pairs, changes were 0.73 J/m² off, against 0.84 for predicting none, but changes of substrate alone were no better than predicting none, and Fe, Co and Ni on silica came out about 1 J/m² too low. So the least change is supported only for a change of metal. A single contact angle, fitted to all pairs, does better, at 0.60. Pairs that reacted in the laboratory were left out, though some are allowed here, such as Ti on MgO. The angle was not scored, and the height and the barrier are unchecked. Three pairs that were found later, on Y₂O₃ and BaTiO₃, were missed by 0.4 to 0.6 J/m², and leave those figures nearly as they are. Only 16 of the listed crystals were compared, so the rest are unchecked, as are films of Sb, Bi and compounds.", "properties": {"work of adhesion": {"bar": "missed, with an error in a change of 0.73 J/m² where at most 0.45 was allowed, and 73% of signs right where 80% were needed", "least_change_taken_as_resolved": "0.8 J/m²"}}, "failed": {"a work of adhesion's change between two substrates": "an error in a change of 0.68 J/m², against a bar of 0.45 and 0.60 for predicting no change"}}, "work_of_adhesion_J_per_m2": 1.08, "work_to_part_J_per_m2": 1.08, "work_to_part_before_sides_relax_J_per_m2": 1.79, "work_to_part_by_PET_MAD_J_per_m2": 0.75, "given_back_as_sides_relax_J_per_m2": {"film": 0.17, "ceramic": 0.54}, "contact_angle_degrees": 115, "metal_surface_energy_J_per_m2": 1.85, "ceramic_surface_energy_mean_of_both_faces_J_per_m2": 1.56, "first_layer_above_highest_ceramic_atom_angstrom": 1.61, "first_layer_to_nearest_ceramic_atom": {"Cu–O": {"least_angstrom": 1.93, "mean_angstrom": 2.66, "film_atoms": 27, "film_atoms_near_the_least": 10, "near_means_within_angstrom": 0.35}, "Cu–La": {"least_angstrom": 2.89, "mean_angstrom": 3.49, "film_atoms": 27, "film_atoms_near_the_least": 10, "near_means_within_angstrom": 0.35}, "Cu–Ga": {"least_angstrom": 2.42, "mean_angstrom": 3.26, "film_atoms": 27, "film_atoms_near_the_least": 6, "near_means_within_angstrom": 0.35}}, "in_the_top_angstrom_of_a_cell_of_the_bare_face": "2 O and 1 La", "area_angstrom2": 147.9, "film_principal_strains": [0.0655, -0.0636], "angle_as_laid_between_film_shortest_in_plane_bond_and_face_shortest_repeat_degrees": 22.1, "k_mesh": [3, 2, 1], "electron_barrier_with_HSE06_edges_eV": 2.49, "ceramic_HSE06_gap_on_its_mesh_eV": 5.53, "barrier_range_over_the_middle_atoms_eV": 0.66, "barrier_definition": "The bulk's HSE06 conduction edge, lined up on the electrostatic potential at the slab's middle atoms, less the slab's r²SCAN+rVV10 Fermi level. The range is the span of those atoms' line-ups. That span is between single sites of a thin, relaxed slab, and isn't the mean's error. In 173 test designs the innermost atoms alone moved the mean by at most about 0.25 eV.", "bulk_HSE06_and_r2SCAN_edges_seconds_on_16_CPUs": 175, "crystals": ["LaGaO₃ is indexed in Pnma, with a = 5.481 Å, b = 7.755 Å, c = 5.508 Å, as DFT relaxed it. It started from the Crystallography Open Database's entry 1526869, which PET-MAD relaxed first."], "structure_relaxed_by_PET_MAD": {"cell_angstrom": [[0.0, -11.015, 0.0], [13.428, -5.508, 0.0], [0.0, 0.0, 28.273]], "elements": ["O", "O", "O", "O", "La", "La", "O", "O", "Ga", "Ga", "Ga", "Ga", "O", "O", "La", "La", "O", "O", "O", "O", "O", "O", "O", "O", "La", "La", "O", "O", "Ga", "Ga", "Ga", "Ga", "O", "O", "La", "La", "O", "O", "O", "O", "O", "O", "O", "O", "La", "La", "O", "O", "Ga", "Ga", "Ga", "Ga", "O", "O", "La", "La", "O", "O", "O", "O", "O", "O", "O", "O", "La", "La", "O", "O", "Ga", "Ga", "Ga", "Ga", "O", "O", "La", "La", "O", "O", "O", "O", "O", "O", "O", "O", "La", "La", "O", "O", "Ga", "Ga", "Ga", "Ga", "O", "O", "La", "La", "O", "O", "O", "O", "O", "O", "O", "O", "La", "La", "O", "O", "Ga", "Ga", "Ga", "Ga", "O", "O", "La", "La", "O", "O", "O", "O", "Cu", "Cu", "Cu", "Cu", "Cu", "Cu", "Cu", "Cu", "Cu", "Cu", "Cu", "Cu", "Cu", "Cu", "Cu", "Cu", "Cu", "Cu", "Cu", "Cu", "Cu", "Cu", "Cu", "Cu", "Cu", "Cu", "Cu", "Cu", "Cu", "Cu", "Cu", "Cu", "Cu", "Cu", "Cu", "Cu", "Cu", "Cu", "Cu", "Cu", "Cu", "Cu", "Cu", "Cu", "Cu", "Cu", "Cu", "Cu", "Cu", "Cu", "Cu", "Cu", "Cu", "Cu", "Cu", "Cu", "Cu", "Cu", "Cu", "Cu", "Cu", "Cu", "Cu", "Cu", "Cu", "Cu", "Cu", "Cu", "Cu", "Cu", "Cu", "Cu", "Cu", "Cu", "Cu", "Cu", "Cu", "Cu", "Cu", "Cu", "Cu", "Cu", "Cu", "Cu", "Cu", "Cu", "Cu", "Cu", "Cu", "Cu", "Cu", "Cu", "Cu", "Cu", "Cu", "Cu", "Cu", "Cu", "Cu", "Cu", "Cu", "Cu", "Cu", "Cu", "Cu", "Cu", "Cu", "Cu"], "positions_angstrom": [[0.928, -10.467, 5.5], [0.928, -4.96, 5.5], [7.696, -6.348, 5.714], [7.696, -11.856, 5.714], [12.381, -11.078, 6.384], [12.381, -5.571, 6.384], [5.854, -8.69, 6.558], [5.854, -3.182, 6.558], [2.276, -11.017, 6.522], [2.276, -5.51, 6.522], [9.007, -10.996, 6.577], [9.007, -5.488, 6.577], [12.558, -7.869, 6.55], [12.558, -13.376, 6.55], [5.738, -5.466, 6.486], [5.738, -10.974, 6.486], [10.232, -9.651, 6.61], [10.232, -15.158, 6.61], [3.614, -6.738, 6.776], [3.614, -12.245, 6.776], [3.11, -9.562, 7.332], [3.11, -4.055, 7.332], [9.995, -6.82, 7.437], [9.995, -12.328, 7.437], [1.03, -8.344, 7.899], [1.03, -2.836, 7.899], [7.839, -10.518, 8.012], [7.839, -5.01, 8.012], [11.181, -8.312, 7.809], [11.181, -13.82, 7.809], [4.472, -8.256, 7.796], [4.472, -2.749, 7.796], [1.145, -5.961, 8.016], [1.145, -11.468, 8.016], [7.838, -8.142, 7.903], [7.838, -13.65, 7.903], [12.377, -9.79, 8.467], [12.377, -15.297, 8.467], [5.805, -6.91, 8.588], [5.805, -12.418, 8.588], [5.314, -9.747, 8.983], [5.314, -4.24, 8.983], [12.2, -6.974, 9.093], [12.2, -12.481, 9.093], [3.333, -10.997, 9.54], [3.333, -5.489, 9.54], [10.034, -8.672, 9.405], [10.034, -14.179, 9.405], [6.705, -10.996, 9.611], [6.705, -5.488, 9.611], [13.41, -11.033, 9.59], [13.41, -5.526, 9.59], [3.364, -7.87, 9.445], [3.364, -2.363, 9.445], [10.17, -5.545, 9.649], [10.17, -11.053, 9.649], [1.176, -9.518, 10.022], [1.176, -4.01, 10.022], [8.091, -6.764, 10.165], [8.091, -12.271, 10.165], [7.574, -9.512, 10.591], [7.547, -3.988, 10.576], [1.033, -6.802, 10.674], [1.012, -1.284, 10.689], [5.506, -8.284, 10.978], [5.514, -2.724, 11.027], [12.292, -10.686, 11.168], [12.275, -5.172, 11.131], [2.242, -8.246, 11.053], [2.226, -2.736, 11.064], [8.953, -8.265, 11.048], [8.949, -13.772, 11.029], [5.68, -5.876, 11.25], [5.62, -11.327, 11.197], [12.374, -8.273, 11.122], [12.363, -13.766, 11.132], [3.465, -9.634, 11.628], [3.5, -4.11, 11.638], [10.315, -7.052, 11.724], [10.308, -12.548, 11.718], [9.831, -9.766, 12.069], [9.839, -4.256, 11.973], [3.344, -6.903, 12.044], [3.245, -1.37, 12.105], [7.784, -10.958, 12.78], [7.773, -5.396, 12.776], [1.219, -8.576, 12.868], [1.148, -3.233, 12.753], [11.195, -11.063, 12.861], [11.224, -5.534, 12.786], [4.467, -10.961, 12.822], [4.536, -5.48, 12.801], [7.913, -7.796, 12.83], [7.892, -13.336, 12.806], [1.108, -5.608, 12.829], [1.116, -11.026, 12.857], [5.65, -9.445, 13.228], [5.684, -3.975, 13.237], [12.464, -6.925, 13.291], [12.481, -12.436, 13.294], [12.111, -9.559, 13.637], [12.19, -15.064, 13.514], [5.58, -6.741, 13.981], [5.473, -12.334, 13.71], [10.078, -8.219, 14.019], [10.08, -13.844, 13.979], [3.176, -10.501, 14.229], [3.243, -5.196, 14.19], [6.702, -8.263, 14.246], [6.648, -2.704, 14.273], [13.393, -8.259, 14.278], [13.348, -13.747, 14.384], [9.912, -5.814, 14.191], [9.948, -11.524, 14.282], [3.383, -8.189, 14.05], [3.376, -2.79, 14.039], [8.027, -9.532, 14.895], [7.993, -3.919, 14.924], [1.273, -6.86, 14.98], [1.398, -1.544, 14.716], [7.719, -11.515, 16.555], [8.706, -13.903, 16.673], [11.232, -14.615, 16.706], [13.702, -15.093, 16.562], [16.303, -15.826, 16.31], [18.695, -16.427, 16.637], [9.861, -16.54, 16.211], [12.271, -17.016, 16.644], [14.722, -17.585, 16.591], [17.211, -18.272, 16.819], [6.204, -13.27, 16.692], [8.197, -18.181, 16.712], [10.771, -18.844, 16.802], [13.194, -19.444, 16.704], [15.612, -20.065, 16.796], [18.2, -20.601, 16.671], [7.252, -15.81, 16.577], [9.153, -20.613, 16.642], [11.694, -21.216, 16.607], [14.114, -21.889, 16.406], [16.677, -22.307, 16.203], [5.73, -17.633, 16.228], [10.178, -11.972, 16.356], [12.611, -12.742, 16.662], [15.254, -24.28, 16.685], [17.69, -24.924, 16.82], [6.664, -20.008, 16.653], [6.74, -10.523, 18.647], [7.701, -12.95, 18.69], [10.178, -13.526, 18.62], [12.7, -14.207, 18.708], [15.237, -14.828, 18.546], [17.686, -15.439, 18.676], [8.763, -15.441, 18.602], [11.185, -16.043, 18.652], [13.689, -16.611, 18.638], [16.126, -17.186, 18.655], [18.645, -17.851, 18.746], [7.166, -17.19, 18.644], [9.657, -17.811, 18.672], [12.199, -18.458, 18.737], [14.657, -19.029, 18.735], [17.153, -19.735, 18.739], [6.24, -14.83, 18.68], [8.207, -19.686, 18.71], [10.686, -20.326, 18.696], [13.256, -20.958, 18.63], [15.719, -21.628, 18.594], [18.177, -22.217, 18.469], [9.213, -11.144, 18.596], [11.666, -22.718, 18.634], [14.126, -23.356, 18.68], [16.619, -23.945, 18.715], [5.747, -19.064, 18.701], [5.7, -9.514, 20.717], [6.695, -11.962, 20.717], [9.182, -12.574, 20.717], [11.668, -13.186, 20.717], [14.155, -13.798, 20.717], [16.642, -14.41, 20.717], [7.69, -14.41, 20.717], [10.176, -15.022, 20.717], [12.663, -15.633, 20.717], [15.15, -16.245, 20.717], [17.636, -16.857, 20.717], [6.198, -16.245, 20.717], [8.684, -16.857, 20.717], [11.171, -17.469, 20.717], [13.658, -18.081, 20.717], [16.144, -18.693, 20.717], [18.631, -19.305, 20.717], [7.192, -18.693, 20.717], [9.679, -19.305, 20.717], [12.166, -19.917, 20.717], [14.652, -20.529, 20.717], [17.139, -21.141, 20.717], [8.187, -21.141, 20.717], [10.674, -21.753, 20.717], [13.16, -22.365, 20.717], [15.647, -22.977, 20.717], [18.134, -23.589, 20.717], [8.021, -11.554, 22.773], [9.016, -14.002, 22.773], [11.502, -14.614, 22.773], [13.989, -15.226, 22.773], [16.476, -15.837, 22.773], [18.962, -16.449, 22.773], [10.01, -16.449, 22.773], [12.497, -17.061, 22.773], [14.984, -17.673, 22.773], [17.47, -18.285, 22.773], [6.529, -13.39, 22.773], [8.518, -18.285, 22.773], [11.005, -18.897, 22.773], [13.492, -19.509, 22.773], [15.978, -20.121, 22.773], [18.465, -20.733, 22.773], [7.524, -15.837, 22.773], [9.513, -20.733, 22.773], [12.0, -21.345, 22.773], [14.486, -21.957, 22.773], [16.973, -22.569, 22.773], [6.032, -17.673, 22.773], [10.508, -12.166, 22.773], [12.994, -12.778, 22.773], [15.481, -24.405, 22.773], [17.968, -25.017, 22.773], [7.026, -20.121, 22.773]]}, "structure_relaxed_by_DFT": {"cell_angstrom": [[0.0, -11.015, 0.0], [13.428, -5.508, 0.0], [0.0, 0.0, 28.273]], "elements": ["O", "O", "O", "O", "La", "La", "O", "O", "Ga", "Ga", "Ga", "Ga", "O", "O", "La", "La", "O", "O", "O", "O", "O", "O", "O", "O", "La", "La", "O", "O", "Ga", "Ga", "Ga", "Ga", "O", "O", "La", "La", "O", "O", "O", "O", "O", "O", "O", "O", "La", "La", "O", "O", "Ga", "Ga", "Ga", "Ga", "O", "O", "La", "La", "O", "O", "O", "O", "O", "O", "O", "O", "La", "La", "O", "O", "Ga", "Ga", "Ga", "Ga", "O", "O", "La", "La", "O", "O", "O", "O", "O", "O", "O", "O", "La", "La", "O", "O", "Ga", "Ga", "Ga", "Ga", "O", "O", "La", "La", "O", "O", "O", "O", "O", "O", "O", "O", "La", "La", "O", "O", "Ga", "Ga", "Ga", "Ga", "O", "O", "La", "La", "O", "O", "O", "O", "Cu", "Cu", "Cu", "Cu", "Cu", "Cu", "Cu", "Cu", "Cu", "Cu", "Cu", "Cu", "Cu", "Cu", "Cu", "Cu", "Cu", "Cu", "Cu", "Cu", "Cu", "Cu", "Cu", "Cu", "Cu", "Cu", "Cu", "Cu", "Cu", "Cu", "Cu", "Cu", "Cu", "Cu", "Cu", "Cu", "Cu", "Cu", "Cu", "Cu", "Cu", "Cu", "Cu", "Cu", "Cu", "Cu", "Cu", "Cu", "Cu", "Cu", "Cu", "Cu", "Cu", "Cu", "Cu", "Cu", "Cu", "Cu", "Cu", "Cu", "Cu", "Cu", "Cu", "Cu", "Cu", "Cu", "Cu", "Cu", "Cu", "Cu", "Cu", "Cu", "Cu", "Cu", "Cu", "Cu", "Cu", "Cu", "Cu", "Cu", "Cu", "Cu", "Cu", "Cu", "Cu", "Cu", "Cu", "Cu", "Cu", "Cu", "Cu", "Cu", "Cu", "Cu", "Cu", "Cu", "Cu", "Cu", "Cu", "Cu", "Cu", "Cu", "Cu", "Cu", "Cu", "Cu", "Cu", "Cu"], "positions_angstrom": [[0.928, -10.467, 5.5], [0.928, -4.96, 5.5], [7.696, -6.348, 5.714], [7.696, -11.856, 5.714], [12.381, -11.078, 6.384], [12.381, -5.571, 6.384], [5.854, -8.69, 6.558], [5.854, -3.182, 6.558], [2.276, -11.017, 6.522], [2.276, -5.51, 6.522], [9.007, -10.996, 6.577], [9.007, -5.488, 6.577], [12.558, -7.869, 6.55], [12.558, -13.376, 6.55], [5.738, -5.466, 6.486], [5.738, -10.974, 6.486], [10.232, -9.651, 6.61], [10.232, -15.158, 6.61], [3.614, -6.738, 6.776], [3.614, -12.245, 6.776], [3.11, -9.562, 7.332], [3.11, -4.055, 7.332], [9.995, -6.82, 7.437], [9.995, -12.328, 7.437], [1.03, -8.344, 7.899], [1.03, -2.836, 7.899], [7.839, -10.518, 8.012], [7.839, -5.01, 8.012], [11.181, -8.312, 7.809], [11.181, -13.82, 7.809], [4.472, -8.256, 7.796], [4.472, -2.749, 7.796], [1.145, -5.961, 8.016], [1.145, -11.468, 8.016], [7.838, -8.142, 7.903], [7.838, -13.65, 7.903], [12.377, -9.79, 8.467], [12.377, -15.297, 8.467], [5.805, -6.91, 8.588], [5.805, -12.418, 8.588], [5.314, -9.747, 8.983], [5.314, -4.24, 8.983], [12.2, -6.974, 9.093], [12.2, -12.481, 9.093], [3.333, -10.997, 9.54], [3.333, -5.489, 9.54], [10.034, -8.672, 9.405], [10.034, -14.179, 9.405], [6.705, -10.996, 9.611], [6.705, -5.488, 9.611], [13.41, -11.033, 9.59], [13.41, -5.526, 9.59], [3.364, -7.87, 9.445], [3.364, -2.363, 9.445], [10.17, -5.545, 9.649], [10.17, -11.053, 9.649], [1.176, -9.518, 10.022], [1.176, -4.01, 10.022], [8.091, -6.764, 10.165], [8.091, -12.271, 10.165], [7.571, -9.51, 10.578], [7.546, -3.99, 10.566], [1.033, -6.8, 10.666], [1.01, -1.284, 10.678], [5.534, -8.271, 10.99], [5.534, -2.72, 11.03], [12.29, -10.674, 11.153], [12.279, -5.161, 11.121], [2.25, -8.246, 11.045], [2.233, -2.734, 11.052], [8.956, -8.266, 11.042], [8.951, -13.772, 11.024], [5.668, -5.881, 11.227], [5.617, -11.338, 11.182], [12.385, -8.277, 11.116], [12.379, -13.77, 11.124], [3.48, -9.629, 11.614], [3.5, -4.111, 11.626], [10.322, -7.043, 11.708], [10.321, -12.544, 11.699], [9.826, -9.772, 12.046], [9.833, -4.264, 11.96], [3.326, -6.889, 12.038], [3.236, -1.357, 12.085], [7.787, -10.956, 12.779], [7.767, -5.4, 12.774], [1.212, -8.591, 12.831], [1.139, -3.231, 12.726], [11.204, -11.062, 12.837], [11.229, -5.529, 12.767], [4.477, -10.963, 12.796], [4.532, -5.481, 12.789], [7.901, -7.789, 12.8], [7.883, -13.331, 12.774], [1.129, -5.601, 12.81], [1.123, -11.03, 12.84], [5.673, -9.461, 13.215], [5.694, -3.99, 13.219], [12.474, -6.909, 13.273], [12.505, -12.418, 13.267], [12.096, -9.54, 13.609], [12.18, -15.046, 13.499], [5.554, -6.765, 13.922], [5.462, -12.351, 13.68], [10.088, -8.214, 13.986], [10.083, -13.843, 13.951], [3.181, -10.5, 14.212], [3.242, -5.165, 14.19], [6.713, -8.257, 14.252], [6.646, -2.705, 14.264], [13.392, -8.256, 14.256], [13.357, -13.735, 14.357], [9.917, -5.811, 14.18], [9.957, -11.54, 14.256], [3.401, -8.207, 14.016], [3.385, -2.772, 14.012], [8.076, -9.548, 14.842], [8.011, -3.91, 14.882], [1.283, -6.854, 14.944], [1.409, -1.54, 14.688], [7.704, -11.472, 16.525], [8.692, -13.875, 16.631], [11.22, -14.6, 16.678], [13.694, -15.071, 16.529], [16.302, -15.811, 16.294], [18.684, -16.406, 16.588], [9.878, -16.548, 16.176], [12.284, -17.018, 16.586], [14.735, -17.579, 16.551], [17.211, -18.252, 16.779], [6.203, -13.243, 16.651], [8.202, -18.179, 16.65], [10.767, -18.831, 16.772], [13.197, -19.442, 16.665], [15.633, -20.049, 16.751], [18.22, -20.591, 16.64], [7.268, -15.812, 16.519], [9.173, -20.606, 16.598], [11.712, -21.225, 16.554], [14.138, -21.89, 16.404], [16.702, -22.3, 16.176], [5.749, -17.637, 16.254], [10.171, -11.961, 16.34], [12.608, -12.724, 16.625], [15.267, -24.256, 16.646], [17.685, -24.906, 16.788], [6.662, -20.006, 16.623], [6.74, -10.504, 18.604], [7.705, -12.937, 18.637], [10.18, -13.514, 18.58], [12.697, -14.196, 18.661], [15.232, -14.808, 18.507], [17.686, -15.428, 18.627], [8.783, -15.434, 18.532], [11.201, -16.048, 18.597], [13.695, -16.602, 18.583], [16.133, -17.179, 18.607], [18.649, -17.834, 18.694], [7.18, -17.185, 18.59], [9.658, -17.803, 18.622], [12.209, -18.45, 18.687], [14.664, -19.024, 18.678], [17.165, -19.724, 18.691], [6.269, -14.821, 18.617], [8.215, -19.676, 18.651], [10.702, -20.324, 18.643], [13.255, -20.947, 18.592], [15.712, -21.608, 18.555], [18.174, -22.185, 18.463], [9.204, -11.123, 18.559], [11.666, -22.706, 18.588], [14.126, -23.348, 18.624], [16.624, -23.927, 18.663], [5.746, -19.047, 18.658], [5.689, -9.536, 20.657], [6.683, -11.984, 20.657], [9.17, -12.596, 20.657], [11.657, -13.208, 20.657], [14.143, -13.82, 20.657], [16.63, -14.432, 20.657], [7.678, -14.432, 20.657], [10.165, -15.044, 20.657], [12.651, -15.656, 20.657], [15.138, -16.268, 20.657], [17.625, -16.88, 20.657], [6.186, -16.268, 20.657], [8.673, -16.88, 20.657], [11.159, -17.492, 20.657], [13.646, -18.104, 20.657], [16.133, -18.716, 20.657], [18.619, -19.328, 20.657], [7.181, -18.716, 20.657], [9.667, -19.328, 20.657], [12.154, -19.94, 20.657], [14.641, -20.552, 20.657], [17.127, -21.164, 20.657], [8.175, -21.164, 20.657], [10.662, -21.775, 20.657], [13.149, -22.387, 20.657], [15.635, -22.999, 20.657], [18.122, -23.611, 20.657], [8.009, -11.576, 22.713], [9.004, -14.024, 22.713], [11.491, -14.636, 22.713], [13.978, -15.248, 22.713], [16.464, -15.86, 22.713], [18.951, -16.472, 22.713], [9.999, -16.472, 22.713], [12.486, -17.084, 22.713], [14.972, -17.696, 22.713], [17.459, -18.308, 22.713], [6.518, -13.412, 22.713], [8.507, -18.308, 22.713], [10.994, -18.92, 22.713], [13.48, -19.532, 22.713], [15.967, -20.144, 22.713], [18.454, -20.756, 22.713], [7.512, -15.86, 22.713], [9.502, -20.756, 22.713], [11.988, -21.368, 22.713], [14.475, -21.979, 22.713], [16.962, -22.591, 22.713], [6.02, -17.696, 22.713], [10.496, -12.188, 22.713], [12.983, -12.8, 22.713], [15.47, -24.427, 22.713], [17.956, -25.039, 22.713], [7.015, -20.144, 22.713]]}, "run_times": ["search of a film's placings with PET-MAD (228 atoms): 542 s on 16 vCPUs (AMD EPYC).", "r²SCAN+rVV10 relaxation of a slab (228 atoms): 574 s on 60 vCPUs (AMD EPYC).", "r²SCAN+rVV10 relaxation of a slab, 4 runs (108 to 120 atoms): 79 to 1,658 s each on 16 vCPUs (AMD EPYC).", "r²SCAN+rVV10 levels of a slab (228 atoms): 149 s on 60 vCPUs (Intel Xeon)."]}